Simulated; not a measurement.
{"formula": "K3Ac3PaS8", "space_group": "R-3m", "property": "Bader charges", "method": {"name": "r²SCAN+rVV10, with Bader's analysis of the density", "program": "our DFT code", "known_error": "In our tests on over 100 crystals, our DFT code's and VASP's mean charges of an element differed by 0.01 e in the median, and by about 0.3 e at most, in perchlorates, where our DFT code's match a calculation with all the electrons."}, "notes": ["Sites are numbered by element in the order of the structure's list, and are given only where an element's atoms differ by 0.05 e or more.", "A Bader charge is not an oxidation state: in a salt it's usually smaller, and in an alloy it also counts how the atoms share the space.", "Our own script averages the atoms' charges, and gives any maximum of the density on a bond between two like atoms of a non-metal or metalloid to those atoms.", "The values leave out spin–orbit coupling.", "The remaining notes are on the crystal's structure and ground state.", "Few compounds of Pa have been made, so a missing competing phase is likelier than usual.", "A partly filled 5f shell has several states in r²SCAN, and a calculation can end in one that is up to 0.1 eV per atom above the lowest, with another gap and another ranking of the magnetic orders.", "r²SCAN puts the filled 5f levels of protactinium too high and the empty ones too low, so the real gap may be much wider than r²SCAN's.", "With spin–orbit coupling a gap in r²SCAN+rVV10 is usually too narrow, so it needn't be nearer the real one than the gap without.", "r²SCAN+rVV10 can choose the wrong magnetic order, or give one to a crystal that really has none."], "caution": "The crystal's structure or ground state is in some doubt; see the notes after the results.", "structure": {"cell": {"a": 8.699, "c": 21.904}, "sites": [["K", "9d", 0.5, 0, 0.5], ["Ac", "9e", 0.5, 0, 0], ["Pa", "3a", 0, 0, 0], ["S", "6c", 0, 0, 0.2605], ["S", "18h", 0.1546, 0.8454, 0.068]], "relaxed_in": "r²SCAN+rVV10", "starting_structure": "a calculated one from the Alexandria database"}, "values": {"mean_charges_e": {"K": 0.82, "Ac": 2.07, "Pa": 2.24, "S": -1.36}, "charges_of_unlike_sites_e": {"S1": -1.43, "S2": -1.34}, "mean_basin_volumes_Å3": {"K": 22.0, "Ac": 25.5, "Pa": 20.6, "S": 37.3}}, "ground_state": {"method": "r²SCAN+rVV10", "program": "our DFT code", "energy_above_hull_meV_per_atom": 50, "magnetic_order": "ferromagnetic", "kind_of_order_is_decided_in_this_method": false}, "notes_on_the_results": {"notes": ["The basins leave out 4% of the cell, where the density is under 0.001 electrons per bohr³.", "The remaining notes are on the crystal's structure and ground state.", "The ground state's moments on protactinium are the spins alone, without the orbital moments that spin–orbit coupling brings. The real moments on protactinium, and their order, may be quite different, or they may vanish.", "The magnetic order is undecided, since the lowest states are too close to rank with confidence. The spins lie 8.7 Å or more apart and hardly couple, so they would be paramagnetic at all but the lowest temperatures.", "The gap depends on the order: in r²SCAN+rVV10 and on the same k-points, another state, with opposed spins and no net moment, has a gap that is 0.06 eV wider."]}, "run_times": {"this_property": ["Our DFT code, r²SCAN+rVV10 single point with Bader charges (15 atoms, 108 k-points, spin-polarised): 55 s on 16 vCPUs (Intel Xeon)."]}}